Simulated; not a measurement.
{"formula": "SrCa3Pd", "space_group": "Amm2", "property": "plasma frequency and Fermi velocity", "method": {"name": "r²SCAN", "program": "The DFT code and BoltzTraP2 26.3.1", "known_error": "In our tests on 28 metals, its plasma frequencies missed the measured ones by 13% in the median and were mostly too high, most of all in the magnets Fe and FeSn, at 1.7 and 2.6 times the measured."}, "notes": ["BoltzTraP2 interpolated the bands from 720 irreducible k-points. The sums over the Fermi surface are at 300 K, without spin–orbit coupling. The plasma frequency is Drude's, unscreened. All electrons are taken to have one mean free path λ, which isn't calculated. Correlations that make electrons heavier are left out."], "values": {"plasma_frequency_eV": 2.77, "rms_fermi_velocity_1e5_m_per_s": 3.99, "resistivity_times_mean_free_path_1e-16_ohm_m2": 27.1, "lowest_plasma_frequency_eV": 2.49, "highest_plasma_frequency_eV": 3.04, "resistivity_times_mean_free_path_along_best_axis_1e-16_ohm_m2": 23.6, "resistivity_times_mean_free_path_along_worst_axis_1e-16_ohm_m2": 32.9}, "structure": {"cell": {"a": 8.069, "b": 3.965, "c": 23.211}, "sites": [["Sr", "2a", 0, 0, 0], ["Sr", "2a", 0, 0, 0.2544], ["Ca", "2b", 0.5, 0, 0.0159], ["Ca", "2b", 0.5, 0, 0.7567], ["Ca", "4c", 0.2527, 0, 0.6254], ["Ca", "4c", 0.2587, 0, 0.3873], ["Pd", "2a", 0, 0, 0.8627], ["Pd", "2b", 0.5, 0, 0.1553]], "relaxed_in": "r²SCAN", "starting_structure": "a calculated one from the Alexandria database"}, "ground_state": {"method": "r²SCAN", "program": "dft", "energy_above_hull_meV_per_atom": 45, "magnetic_order": "none"}, "notes_on_the_results": {"notes": ["The plasma frequency is 3.04 eV along a, 2.74 along b and 2.49 along c, with a root mean square of 2.77. On their own k-mesh, these sums have 0.68 states per eV and atom at the Fermi level.", "The resistivity times λ is 23.6 × 10⁻¹⁶ Ω m² along a, 26.5 along b and 32.9 along c, with a harmonic mean of 27.1."]}, "run_times": {"this_property": ["r²SCAN single point with band energies, 7 runs (10 atoms, 120 k-points): from 23 s to 60 s (both of those: bands at 320 k-points) on 16 vCPUs, summing to 4.8 min.", "BoltzTraP2, band interpolation and Boltzmann transport, 4 runs (10 atoms): from 2 s (7 bands, 51 irreducible k-points) to 5 s (9 bands, 720 irreducible k-points) on 4 vCPUs (Intel Xeon), summing to 13 s.", "Together these used 77 vCPU-minutes."]}}